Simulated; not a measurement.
{"formula": "Rb2MgHf2O6", "space_group": "R-3", "property": "relaxed structure and formation energy", "method": {"name": "r²SCAN", "program": "dft", "known_error": "On oxides and halides in our tests, it missed measured formation enthalpies by 0.07 eV per atom and volumes by 1% on average. Its competing phases and elements may have used any of our builds. Put on one zero, their energies agreed within 0.13 meV per atom in nine of ten, but about one magnetic run in fifty ended in another state."}, "notes": ["A learned potential took the relaxation's first steps, and DFT finished it. No distortion of lower symmetry was looked for, except any that an order of spins or orbitals brings, so the crystal may be unstable against one.", "The values with spin–orbit coupling rest on a further run, with no atom moved. All the others leave it out.", "The hull is built from a list of measured and predicted phases of these elements, in the same method. Most of those were relaxed by a learned potential and then loosely by DFT, which in a few left the potential's cell as it was.", "In our tests the cohesive energies of 22 transition metals missed by 0.4 eV per atom on average, and a compound carries its elements' errors in proportion.", "The formation energy is relative to bcc Rb, hcp Mg, hcp Hf and O₂ molecules.", "Our list of phases has no other structure of this formula, so none was compared.", "The gap in r²SCAN is typically 20 to 30% too narrow, by our tests."], "values": {"formation_energy_eV_per_atom": -3.018, "energy_above_hull_meV_per_atom": 44, "cohesive_energy_eV_per_atom": 6.02, "band_gap_eV": 4.68, "gap_is_direct": true, "least_direct_gap_eV": 4.68, "density_g_per_cm3": 6.23, "volume_Å3_per_atom": 15.71, "magnetic_order": "none", "formation_energy_with_spin_orbit_eV_per_atom": -3.017, "band_gap_with_spin_orbit_eV": 4.63, "least_direct_gap_with_spin_orbit_eV": 4.63, "dimensions_of_bonding": 3, "is_polar": false, "nearest_neighbours_Å": {"Hf–O": 2.06, "Mg–O": 2.15, "Rb–O": 2.86}, "neighbours": {"Rb": "6 O (3 at 2.86 and 3 at 2.91 Å)", "Mg": "6 O at 2.15 Å [MgO₆ octahedron, angles 82 to 98°]", "Hf": "6 O (3 at 2.06 and 3 at 2.15 Å) [HfO₆ octahedron, angles 81 to 102°]", "O": "2 Hf at 2.06 and 2.15 Å, 1 Mg at 2.15 Å and 2 Rb at 2.86 and 2.91 Å"}, "shortest_distances_of_other_pairs_Å": {"Rb–Rb": 3.18, "Mg–Hf": 3.18, "Hf–Hf": 3.19, "Rb–Mg": 3.22, "Rb–Hf": 3.51}, "lowest_mixture_of_other_formulas": [{"formula": "Rb4Hf5O12", "space_group": "P-3m1", "share_of_atoms": 0.636, "formation_energy_eV_per_atom": -3.192, "structure_is_by_analogy": true}, {"formula": "MgO", "space_group": "Fm-3m", "share_of_atoms": 0.182, "formation_energy_eV_per_atom": -2.973, "structure_is_from": "the Materials Project"}, {"formula": "Rb2HfO3", "space_group": "Cmcm", "share_of_atoms": 0.182, "formation_energy_eV_per_atom": -2.698, "structure_is_by_analogy": true}], "energy_above_that_mixture_meV_per_atom": 44}, "structure": {"cell": {"a": 5.507, "c": 19.741}, "sites": [["Rb", "6c", 0, 0, 0.1632], ["Mg", "3a", 0, 0, 0], ["Hf", "6c", 0, 0, 0.3412], ["O", "18f", 0.0032, 0.3249, 0.2798]], "relaxed_in": "r²SCAN", "before_relaxation": {"source": "a calculated one, made by putting other elements into a structure from the Materials Project or the Crystallography Open Database and relaxing it with the learned potential PET-OMat", "space_group": "R-3", "cell": {"a": 5.542, "c": 19.916}, "sites": [["Rb", "6c", 0, 0, 0.1627], ["Mg", "3a", 0, 0, 0], ["Hf", "6c", 0, 0, 0.3407], ["O", "18f", 0.0056, 0.3255, 0.2799]]}}, "notes_on_the_results": {"notes": ["Through its 6 O, Mg shares edges with 6 Hf. Through its 6 O, Hf shares edges with 3 Mg and 3 Hf. That count leaves out Rb.", "No moments survive from a start with parallel spins.", "The band gap is direct, at Γ."]}, "run_times": {"relaxation_and_ground_state": ["r²SCAN single point, 3 runs (11 atoms): from 5 s (36 k-points) to 17 s (245 k-points) on 4 vCPUs, summing to 36 s.", "r²SCAN relaxation (11 atoms, 4×4×4 k-mesh, 4 steps): 24 s on 4 vCPUs (Intel Xeon Platinum 8259CL).", "r²SCAN single point with band energies (11 atoms, 4×4×4 k-mesh, bands at 68 k-points): 3 s on one H100 GPU.", "r²SCAN single point with band energies (11 atoms, 4×4×4 k-mesh, bands at 19 k-points): 5 s on 4 vCPUs (AMD EPYC).", "r²SCAN+SOC single point with band energies (11 atoms, 36 k-points, bands at 7 k-points): 12 s on 4 vCPUs (AMD EPYC).", "Together these used 5.1 vCPU-minutes and 3 s of an H100."]}}